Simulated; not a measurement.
{"series": "Ions by the loss of Cl from MCl4(NH2), in the gas", "what_changes": "the central atom, M", "about": "These values are gathered from the members' own records, and the series may have further members that aren't given here. A pair of members is compared in the methods that have both. The methods disagree on it if two put it in opposite orders, each by more than any stated margin, and it's otherwise too close to tell if one is within that margin. Signs are counted likewise. A percentage is null where the mean size is within the margin. Agreement between methods doesn't show that they're right.", "quantities": [{"quantity": "the threshold at 0 K of dissociative attachment, with the electron on what is lost, in eV", "methods_and_checks": ["A threshold is the least energy that an electron has to bring for the parts at rest, with no barrier or resonance calculated, and a negative one means that the step gives out energy. Single points in PySCF, in a triple-zeta basis with diffuse functions (quadruple zeta for CCSD(T)), on ωB97X-D3(BJ) structures, with a shared spin–orbit shift and, unless the value is vertical, zero-point energy. A member may never have been made. Each ion has the lowest form that any start reached. Other isomers weren't searched for, and may lie lower. Thresholds of attachment aren't checked against measurements."], "members": [{"member": "e⁻ + TaCl4(NH2) → TaCl3(NH2) + Cl⁻", "ωB97M-V": 0.25, "PBE0-D3(BJ)": 0.38, "r²SCAN-D4": 0.49, "B2GP-PLYP-D3(BJ)": 0.51, "CCSD(T)": 0.41}, {"member": "e⁻ + MoCl4(NH2) → MoCl3(NH2) + Cl⁻", "ωB97M-V": -1.26, "PBE0-D3(BJ)": -1.02, "r²SCAN-D4": -0.83, "B2GP-PLYP-D3(BJ)": -0.87, "CCSD(T)": -1.01}, {"member": "e⁻ + WCl4(NH2) → WCl3(NH2) + Cl⁻", "ωB97M-V": -0.34, "PBE0-D3(BJ)": -0.14, "r²SCAN-D4": -0.02, "B2GP-PLYP-D3(BJ)": -0.04, "CCSD(T)": -0.18}], "agreement": {"margin": 0.05, "all methods": {"on_each_member's_sign": {"agree": 2, "disagree": 0, "too_close_to_tell": 1}, "on_each_pair's_order": {"agree": 3, "disagree": 0}}, "PBE0-D3(BJ) against ωB97M-V": {"on_each_member's_sign": {"agree": 3, "disagree": 0}, "on_each_pair's_order": {"agree": 3, "disagree": 0}, "mean_difference": 0.19, "mean_absolute_difference_as_percent_of_the_mean_size": 30.8, "mean_absolute_difference_in_changes_between_members_as_percent_of_their_mean_size": 7.3}, "r²SCAN-D4 against ωB97M-V": {"on_each_member's_sign": {"agree": 2, "disagree": 0, "too_close_to_tell": 1}, "on_each_pair's_order": {"agree": 3, "disagree": 0}, "mean_difference": 0.33, "mean_absolute_difference_as_percent_of_the_mean_size": 53.5, "mean_absolute_difference_in_changes_between_members_as_percent_of_their_mean_size": 12.6}, "B2GP-PLYP-D3(BJ) against ωB97M-V": {"on_each_member's_sign": {"agree": 2, "disagree": 0, "too_close_to_tell": 1}, "on_each_pair's_order": {"agree": 3, "disagree": 0}, "mean_difference": 0.317, "mean_absolute_difference_as_percent_of_the_mean_size": 51.4, "mean_absolute_difference_in_changes_between_members_as_percent_of_their_mean_size": 8.6}, "CCSD(T) against ωB97M-V": {"on_each_member's_sign": {"agree": 3, "disagree": 0}, "on_each_pair's_order": {"agree": 3, "disagree": 0}, "mean_difference": 0.19, "mean_absolute_difference_as_percent_of_the_mean_size": 30.8, "mean_absolute_difference_in_changes_between_members_as_percent_of_their_mean_size": 6.0}}}, {"quantity": "the threshold at 0 K of dissociative ionisation, in eV", "methods_and_checks": ["A threshold is the least energy that an electron has to bring for the parts at rest, with no barrier or resonance calculated, and a negative one means that the step gives out energy. Single points in PySCF, in a triple-zeta basis with diffuse functions (quadruple zeta for CCSD(T)), on ωB97X-D3(BJ) structures, with a shared spin–orbit shift and, unless the value is vertical, zero-point energy. A member may never have been made. Each ion has the lowest form that any start reached. Other isomers weren't searched for, and may lie lower. The check that follows covers only the members that are marked as within it. On 16 measured thresholds of dissociative ionisation (of halomethanes, three hydrides and three carbonyls), ωB97M-V is off by a mean of 0.25 eV (2.1%), which passes the limit of 3% that was set beforehand, as do its trends."], "members": [{"member": "e⁻ + TaCl4(NH2) → TaCl3(NH2)⁺ + Cl + 2 e⁻", "ωB97M-V": 10.64, "PBE0-D3(BJ)": 10.6, "r²SCAN-D4": 10.64, "B2GP-PLYP-D3(BJ)": 10.62, "CCSD(T)": 10.64}, {"member": "e⁻ + MoCl4(NH2) → MoCl3(NH2)⁺ + Cl + 2 e⁻", "ωB97M-V": 10.48, "PBE0-D3(BJ)": 10.47, "r²SCAN-D4": 10.53, "B2GP-PLYP-D3(BJ)": 10.46, "CCSD(T)": 10.48}, {"member": "e⁻ + WCl4(NH2) → WCl3(NH2)⁺ + Cl + 2 e⁻", "ωB97M-V": 10.72, "PBE0-D3(BJ)": 10.69, "r²SCAN-D4": 10.72, "B2GP-PLYP-D3(BJ)": 10.69, "CCSD(T)": 10.7}], "agreement": {"margin": 0.05, "all methods": {"on_each_member's_sign": {"agree": 3, "disagree": 0}, "on_each_pair's_order": {"agree": 3, "disagree": 0}}, "PBE0-D3(BJ) against ωB97M-V": {"on_each_member's_sign": {"agree": 3, "disagree": 0}, "on_each_pair's_order": {"agree": 3, "disagree": 0}, "mean_difference": -0.0267, "mean_absolute_difference_as_percent_of_the_mean_size": 0.3, "mean_absolute_difference_in_changes_between_members_as_percent_of_their_mean_size": 12.5}, "r²SCAN-D4 against ωB97M-V": {"on_each_member's_sign": {"agree": 3, "disagree": 0}, "on_each_pair's_order": {"agree": 3, "disagree": 0}, "mean_difference": 0.0167, "mean_absolute_difference_as_percent_of_the_mean_size": 0.2, "mean_absolute_difference_in_changes_between_members_as_percent_of_their_mean_size": 20.8}, "B2GP-PLYP-D3(BJ) against ωB97M-V": {"on_each_member's_sign": {"agree": 3, "disagree": 0}, "on_each_pair's_order": {"agree": 3, "disagree": 0}, "mean_difference": -0.0233, "mean_absolute_difference_as_percent_of_the_mean_size": 0.2, "mean_absolute_difference_in_changes_between_members_as_percent_of_their_mean_size": 4.2}, "CCSD(T) against ωB97M-V": {"on_each_member's_sign": {"agree": 3, "disagree": 0}, "on_each_pair's_order": {"agree": 3, "disagree": 0}, "mean_difference": -0.00667, "mean_absolute_difference_as_percent_of_the_mean_size": 0.1, "mean_absolute_difference_in_changes_between_members_as_percent_of_their_mean_size": 8.3}}}, {"quantity": "the threshold at 0 K of dissociative attachment, with the electron on what remains, in eV", "methods_and_checks": ["A threshold is the least energy that an electron has to bring for the parts at rest, with no barrier or resonance calculated, and a negative one means that the step gives out energy. Single points in PySCF, in a triple-zeta basis with diffuse functions (quadruple zeta for CCSD(T)), on ωB97X-D3(BJ) structures, with a shared spin–orbit shift and, unless the value is vertical, zero-point energy. A member may never have been made. Each ion has the lowest form that any start reached. Other isomers weren't searched for, and may lie lower. Thresholds of attachment aren't checked against measurements."], "members": [{"member": "e⁻ + TaCl4(NH2) → TaCl3(NH2)⁻ + Cl", "note": "In ωB97M-V, TaCl3(NH2)⁻ is a mixture of spins (⟨S²⟩ is 0.31, against 0.00 for a pure singlet), and no energy is corrected for that.", "ωB97M-V": 2.4, "PBE0-D3(BJ)": 2.69, "r²SCAN-D4": 2.79, "B2GP-PLYP-D3(BJ)": 2.7, "CCSD(T)": 2.44}, {"member": "e⁻ + MoCl4(NH2) → MoCl3(NH2)⁻ + Cl", "note": "CCSD(T) is unsure, since its triples move it by 0.79 eV for this value.", "ωB97M-V": -0.18, "PBE0-D3(BJ)": 0.2, "r²SCAN-D4": 0.56, "B2GP-PLYP-D3(BJ)": 0.34, "CCSD(T)": 0.06}, {"member": "e⁻ + WCl4(NH2) → WCl3(NH2)⁻ + Cl", "ωB97M-V": 1.24, "PBE0-D3(BJ)": 1.52, "r²SCAN-D4": 1.77, "B2GP-PLYP-D3(BJ)": 1.62, "CCSD(T)": 1.33}], "agreement": {"margin": 0.05, "all methods": {"on_each_member's_sign": {"agree": 2, "disagree": 1}, "on_each_pair's_order": {"agree": 3, "disagree": 0}}, "PBE0-D3(BJ) against ωB97M-V": {"on_each_member's_sign": {"agree": 2, "disagree": 1}, "on_each_pair's_order": {"agree": 3, "disagree": 0}, "mean_difference": 0.317, "mean_absolute_difference_as_percent_of_the_mean_size": 24.9, "mean_absolute_difference_in_changes_between_members_as_percent_of_their_mean_size": 3.9}, "r²SCAN-D4 against ωB97M-V": {"on_each_member's_sign": {"agree": 2, "disagree": 1}, "on_each_pair's_order": {"agree": 3, "disagree": 0}, "mean_difference": 0.553, "mean_absolute_difference_as_percent_of_the_mean_size": 43.5, "mean_absolute_difference_in_changes_between_members_as_percent_of_their_mean_size": 13.6}, "B2GP-PLYP-D3(BJ) against ωB97M-V": {"on_each_member's_sign": {"agree": 2, "disagree": 1}, "on_each_pair's_order": {"agree": 3, "disagree": 0}, "mean_difference": 0.4, "mean_absolute_difference_as_percent_of_the_mean_size": 31.4, "mean_absolute_difference_in_changes_between_members_as_percent_of_their_mean_size": 8.5}, "CCSD(T) against ωB97M-V": {"on_each_member's_sign": {"agree": 2, "disagree": 1}, "on_each_pair's_order": {"agree": 3, "disagree": 0}, "mean_difference": 0.123, "mean_absolute_difference_as_percent_of_the_mean_size": 9.7, "mean_absolute_difference_in_changes_between_members_as_percent_of_their_mean_size": 7.8}}}]}